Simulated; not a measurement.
{"material": "amorphous SiO₂/largely crystalline HfO₂ with an oxide layer of 75% La and 25% B", "family": "dipole layers between amorphous silica and largely crystalline hafnia", "design": {"dopant": "B", "codopant": "La", "share": 75}, "added_cations_1e14_per_cm2": {"B": 1.81, "La": 5.44}, "method": "Learned potentials made this structure. NEP89 quenched the two films, and PET-MAD relaxed them, and then, with every mass set to 25 u, melted the middle of the stack at 5000 K, held it at 3200 K for 4.5 ps, cooled it to 1400 K in 9 ps and then to 100 K, and relaxed it. r²SCAN at 500 eV (PAW, Γ point, dipole correction) then relaxed it for up to 12 steps, towards 0.12 eV/Å. Atoms tagged 0 stayed where the potentials put them, and those tagged 2 moved as one body. The undoped stacks' and crystalline oxides' values were calculated beforehand in the DFT code, with the same PAW files. A threshold shift is the vacuum step of a blank, which is the same stack with a layer of HfO₂, less this stack's.", "check_against_measurements": "This method missed its check: for six elements, differences between mean shifts were 0.32 V off, where 0.25 was allowed and predicting no change gives 0.44. That supports a large change's direction, and not its size. The other quantities are unchecked.", "limits": "There is no silicon channel, gate metal or fixed charge, and the layer was put at the interface by hand. The potentials have no explicit long-range electrostatics. PET-MAD's energies favour large dipoles more than r²SCAN's do, so it probably exaggerates differences between layers. The slab's free faces can set its gap. The melt's height is fixed by an assumed volume for each oxide, which the added thickness mostly repeats.", "note": "This is one small glass. Its step scatters from glass to glass by 0.6 to 1.2 V, depending on the layer, so only the mean of many is a prediction. A state's shares are as the DFT code divides it among the atoms, and another division would give other shares.", "zero_of_the_shifts": "The blank only adds HfO₂ to HfO₂, which should shift nothing, yet its vacuum step lies 0.26 ± 0.05 V from that of the stack with no layer, for an unknown cause. So the zero of these shifts is unsure by about that much, and those from the blank were mostly more negative than the measured ones.", "threshold_shift_of_all_cells_V": {"mean": -0.609, "standard_error": 0.068, "cells": 127, "mean_from_the_stack_with_no_layer": -0.345}, "r2SCAN": {"vacuum_step_hafnia_less_silica_eV": -0.55, "slab_gap_eV": 4.367, "highest_filled_state_shares": {"O": 0.95, "Si": 0.0, "Hf": 0.05, "La": 0.0, "B": 0.0}, "lowest_empty_state_shares": {"O": 0.39, "Si": 0.0, "Hf": 0.53, "La": 0.07, "B": 0.0}, "threshold_shift_V": -0.68, "largest_force_left_eV_per_angstrom": 0.082, "dopants": {"B": {"effective_coordination_number": 2.95, "oxygen_bond_angstrom": 1.369, "share_of_its_oxygens_on_Si": 0.5, "share_of_its_oxygens_on_Hf": 0.17}, "La": {"effective_coordination_number": 5.36, "oxygen_bond_angstrom": 2.442, "share_of_its_oxygens_on_Si": 0.19, "share_of_its_oxygens_on_Hf": 0.74}}, "Si_O_Si_bridges": 45, "oxygens_on_one_Si": 6, "O_O_bonds": 0}, "structure_from_the_learned_potentials": {"cell_angstrom": [10.5, 10.5, 29.0], "elements": "O Si O O Si Si O O O O O Si O Si O Si O O Si O O O O Si Si O Si O Si O Si O O O Si Si O O Si O O O Si O Si O Si Si Si O O O Si Si O O O Si O O O O O O O Si O O O O O O O O O Hf Hf O O O O O O O O Hf O O O O O O O Hf O O O O O O Hf Hf O O O O Hf O Hf Hf O O O Hf Hf O O O O Hf O O O Hf O Hf O O O Hf Hf Hf O Hf O Hf O Hf Hf Hf Hf O O Hf O O La O O B La La O O O O La O B La O O La O", "tags": "10000011001001100010110110111100101010111001000100110000111000100000101021221112222212211222121221111221111112211112122111212222222222111122111111111111111111111111", "positions_angstrom": [[8.361, 9.444, 9.469], [5.124, 1.172, 6.057], [5.323, 3.706, 8.395], [8.865, 1.651, 5.76], [7.66, 2.62, 6.279], [10.136, 1.412, 6.73], [7.146, 3.694, 11.619], [3.328, 0.638, 10.245], [8.237, 4.099, 6.026], [4.528, 6.225, 8.401], [2.072, 8.341, 12.912], [8.641, 9.618, 7.887], [7.549, 8.554, 5.035], [2.126, 1.382, 11.06], [2.785, 2.653, 11.841], [0.167, 6.698, 8.421], [8.772, 8.165, 7.185], [3.753, 8.69, 8.862], [2.809, 9.933, 9.251], [9.89, 0.076, 7.608], [10.429, 4.219, 10.157], [7.274, 5.507, 15.861], [0.75, 8.021, 7.625], [9.664, 7.471, 11.313], [1.351, 9.28, 11.85], [2.434, 0.303, 7.921], [7.254, 8.713, 10.407], [8.054, 7.659, 11.372], [3.158, 4.169, 11.298], [3.213, 4.249, 9.705], [5.025, 7.752, 8.446], [9.002, 6.321, 5.216], [6.26, 1.791, 10.1], [10.246, 2.674, 7.759], [7.512, 2.238, 11.047], [6.013, 2.256, 8.592], [10.266, 8.832, 11.912], [3.163, 4.462, 6.998], [10.232, 2.734, 9.457], [1.893, 5.065, 11.812], [6.534, 9.754, 11.383], [3.552, 1.296, 5.677], [1.809, 5.321, 6.695], [1.538, 0.382, 12.194], [9.44, 5.14, 6.245], [1.423, 5.681, 8.248], [2.34, 0.419, 6.311], [0.279, 4.747, 11.666], [8.935, 7.883, 5.576], [7.305, 10.165, 7.162], [1.7, 9.218, 10.229], [10.39, 3.619, 12.75], [4.047, 4.688, 8.39], [1.264, 8.144, 6.076], [5.156, 1.198, 7.695], [0.493, 4.634, 5.975], [6.188, 7.904, 9.541], [6.038, 4.276, 12.709], [8.877, 2.178, 10.172], [9.471, 5.82, 7.722], [0.996, 1.225, 5.905], [10.416, 8.448, 5.172], [10.054, 6.132, 12.136], [2.024, 6.709, 5.829], [6.22, 2.295, 5.567], [6.49, 9.203, 6.114], [7.465, 2.416, 7.883], [5.609, 8.139, 6.97], [10.202, 7.179, 9.842], [2.268, 9.375, 5.788], [0.983, 1.858, 10.011], [5.518, 10.246, 5.38], [4.429, 5.086, 23.915], [9.587, 7.599, 15.011], [6.913, 10.335, 22.147], [8.388, 3.336, 23.534], [1.077, 7.516, 18.446], [8.331, 1.355, 19.685], [5.697, 10.481, 18.126], [1.663, 3.332, 22.148], [4.431, 8.584, 23.911], [6.91, 3.336, 22.152], [9.636, 3.344, 21.947], [4.431, 1.585, 23.912], [5.249, 7.34, 15.517], [5.798, 5.086, 22.442], [4.388, 10.337, 21.954], [5.736, 1.727, 20.322], [8.855, 2.705, 16.062], [1.663, 6.832, 22.15], [1.989, 1.58, 23.962], [9.683, 1.587, 23.9], [0.395, 1.601, 20.337], [0.55, 5.083, 22.433], [10.306, 10.485, 17.818], [7.243, 8.586, 23.963], [1.988, 5.08, 23.963], [3.297, 2.509, 18.773], [5.801, 8.49, 20.307], [7.385, 8.916, 16.418], [5.425, 5.42, 16.498], [0.553, 8.581, 22.431], [4.385, 6.838, 21.956], [3.423, 5.028, 19.605], [3.751, 9.53, 16.737], [0.523, 4.642, 20.242], [0.049, 1.566, 16.367], [5.522, 6.865, 18.094], [9.436, 8.936, 16.501], [0.553, 1.582, 22.43], [7.244, 1.584, 23.962], [9.477, 7.298, 17.995], [5.811, 3.14, 13.849], [9.934, 10.376, 19.771], [4.923, 3.5, 19.622], [1.989, 8.583, 23.962], [0.127, 3.017, 18.052], [6.912, 6.835, 22.152], [1.666, 10.333, 22.145], [6.673, 10.472, 19.809], [3.769, 4.784, 15.564], [5.611, 3.947, 17.853], [9.682, 5.088, 23.908], [1.788, 4.064, 18.851], [9.683, 8.584, 23.903], [8.389, 6.834, 23.535], [4.383, 3.341, 21.957], [9.636, 6.836, 21.946], [7.241, 5.085, 23.965], [3.134, 3.331, 23.541], [8.39, 10.334, 23.532], [5.8, 1.585, 22.44], [9.639, 10.336, 21.946], [3.136, 10.331, 23.538], [0.426, 8.615, 20.154], [9.448, 3.099, 19.824], [2.945, 7.783, 19.076], [4.426, 6.835, 19.862], [3.135, 6.831, 23.541], [5.801, 8.586, 22.44], [3.808, 0.899, 17.358], [8.476, 4.643, 19.046], [0.79, 2.617, 14.681], [5.459, 8.613, 17.019], [5.865, 5.253, 20.363], [0.328, 4.937, 14.728], [9.299, 4.97, 16.762], [8.24, 9.25, 19.562], [9.48, 0.152, 15.403], [6.97, 10.439, 12.501], [3.353, 2.845, 14.656], [1.414, 7.087, 14.72], [6.845, 9.966, 13.737], [2.141, 1.458, 16.445], [4.537, 4.506, 12.009], [7.551, 1.209, 12.327], [8.049, 6.841, 19.828], [6.511, 5.713, 13.135], [0.297, 3.732, 14.09], [7.183, 1.516, 15.07], [1.298, 5.622, 17.708], [1.042, 8.329, 16.666], [7.273, 7.455, 14.228], [4.889, 1.64, 15.934]]}, "structure_after_r2SCAN": {"cell_angstrom": [10.5, 10.5, 29.0], "elements": "O Si O O Si Si O O O O O Si O Si O Si O O Si O O O O Si Si O Si O Si O Si O O O Si Si O O Si O O O Si O Si O Si Si Si O O O Si Si O O O Si O O O O O O O Si O O O O O O O O O Hf Hf O O O O O O O O Hf O O O O O O O Hf O O O O O O Hf Hf O O O O Hf O Hf Hf O O O Hf Hf O O O O Hf O O O Hf O Hf O O O Hf Hf Hf O Hf O Hf O Hf Hf Hf Hf O O Hf O O La O O B La La O O O O La O B La O O La O", "tags": "10000011001001100010110110111100101010111001000100110000111000100000101021221112222212211222121221111221111112211112122111212222222222111122111111111111111111111111", "positions_angstrom": [[8.364, 9.447, 9.465], [5.124, 1.172, 6.057], [5.323, 3.706, 8.395], [8.865, 1.651, 5.76], [7.66, 2.62, 6.279], [10.136, 1.412, 6.73], [7.188, 3.74, 11.521], [3.346, 0.627, 10.245], [8.237, 4.099, 6.026], [4.528, 6.225, 8.401], [2.144, 8.351, 12.829], [8.641, 9.618, 7.887], [7.549, 8.554, 5.035], [2.149, 1.394, 11.052], [2.825, 2.656, 11.828], [0.167, 6.698, 8.421], [8.772, 8.165, 7.185], [3.753, 8.69, 8.862], [2.812, 9.935, 9.25], [9.89, 0.076, 7.608], [10.446, 4.235, 10.151], [7.484, 5.579, 15.792], [0.75, 8.021, 7.625], [9.684, 7.472, 11.308], [1.363, 9.291, 11.818], [2.434, 0.303, 7.921], [7.262, 8.72, 10.412], [8.075, 7.658, 11.354], [3.195, 4.176, 11.303], [3.227, 4.255, 9.707], [5.025, 7.752, 8.446], [9.002, 6.321, 5.216], [6.282, 1.785, 10.09], [10.246, 2.674, 7.759], [7.546, 2.258, 11.014], [6.013, 2.256, 8.592], [10.284, 8.833, 11.904], [3.163, 4.462, 6.998], [10.263, 2.747, 9.455], [1.929, 5.082, 11.795], [6.576, 9.772, 11.394], [3.552, 1.296, 5.677], [1.809, 5.321, 6.695], [1.523, 0.392, 12.157], [9.44, 5.14, 6.245], [1.423, 5.681, 8.248], [2.34, 0.419, 6.311], [0.315, 4.752, 11.661], [8.935, 7.883, 5.576], [7.305, 10.165, 7.162], [1.677, 9.232, 10.191], [10.45, 3.62, 12.748], [4.047, 4.688, 8.39], [1.264, 8.144, 6.076], [5.156, 1.198, 7.695], [0.493, 4.634, 5.975], [6.182, 7.925, 9.546], [6.126, 4.33, 12.654], [8.914, 2.168, 10.15], [9.471, 5.82, 7.722], [0.996, 1.225, 5.905], [10.416, 8.448, 5.172], [10.068, 6.128, 12.113], [2.024, 6.709, 5.829], [6.22, 2.295, 5.567], [6.49, 9.203, 6.114], [7.465, 2.416, 7.883], [5.609, 8.139, 6.97], [10.203, 7.194, 9.83], [2.268, 9.375, 5.788], [1.035, 1.89, 9.98], [5.518, 10.246, 5.38], [4.697, 5.189, 23.854], [9.79, 7.648, 14.982], [7.182, 10.438, 22.087], [8.656, 3.438, 23.473], [1.329, 7.626, 18.379], [8.59, 1.466, 19.628], [5.955, 10.576, 18.061], [1.932, 3.435, 22.088], [4.699, 8.687, 23.851], [7.179, 3.439, 22.091], [9.904, 3.447, 21.886], [4.7, 1.688, 23.851], [5.444, 7.419, 15.492], [6.067, 5.189, 22.381], [4.657, 10.44, 21.894], [5.996, 1.829, 20.26], [9.099, 2.79, 15.994], [1.932, 6.935, 22.09], [2.257, 1.683, 23.901], [9.952, 1.69, 23.84], [0.656, 1.702, 20.27], [0.818, 5.186, 22.373], [10.539, 10.568, 17.758], [7.511, 8.689, 23.902], [2.256, 5.183, 23.903], [3.55, 2.611, 18.725], [6.057, 8.591, 20.241], [7.605, 8.987, 16.372], [5.65, 5.503, 16.477], [0.821, 8.684, 22.37], [4.653, 6.94, 21.895], [3.677, 5.123, 19.54], [3.971, 9.615, 16.729], [0.813, 4.732, 20.18], [0.286, 1.643, 16.323], [5.786, 6.946, 18.055], [9.646, 9.009, 16.442], [0.822, 1.684, 22.37], [7.512, 1.687, 23.901], [9.727, 7.384, 17.94], [5.977, 3.197, 13.801], [10.185, 10.479, 19.712], [5.17, 3.592, 19.576], [2.257, 8.686, 23.901], [0.374, 3.121, 17.98], [7.181, 6.938, 22.091], [1.934, 10.436, 22.085], [6.917, 10.571, 19.749], [3.99, 4.848, 15.566], [5.871, 4.023, 17.807], [9.95, 5.19, 23.847], [2.047, 4.167, 18.769], [9.952, 8.687, 23.842], [8.658, 6.936, 23.474], [4.652, 3.444, 21.896], [9.904, 6.939, 21.886], [7.51, 5.188, 23.904], [3.402, 3.434, 23.48], [8.658, 10.437, 23.471], [6.069, 1.688, 22.38], [9.907, 10.439, 21.886], [3.404, 10.434, 23.477], [0.691, 8.726, 20.081], [9.712, 3.192, 19.774], [3.204, 7.86, 19.001], [4.676, 6.92, 19.814], [3.404, 6.934, 23.48], [6.07, 8.689, 22.379], [4.048, 0.982, 17.332], [8.765, 4.757, 19.0], [1.022, 2.666, 14.623], [5.679, 8.695, 16.986], [6.12, 5.348, 20.304], [0.557, 4.982, 14.648], [9.54, 5.062, 16.723], [8.49, 9.358, 19.472], [9.696, 0.235, 15.358], [7.052, 10.464, 12.491], [3.576, 2.906, 14.63], [1.642, 7.127, 14.715], [6.988, 9.998, 13.73], [2.383, 1.544, 16.416], [4.574, 4.509, 12.02], [7.611, 1.238, 12.291], [8.283, 6.952, 19.771], [6.582, 5.78, 13.049], [0.479, 3.763, 14.047], [7.408, 1.571, 15.058], [1.55, 5.737, 17.631], [1.275, 8.432, 16.598], [7.446, 7.487, 14.195], [5.115, 1.689, 15.884]]}, "run_times": ["melt and quench of 2 cells with the learned potential PET-MAD, 64 runs (164 atoms): 2,073 to 5,187 s each on 4 vCPUs (AMD EPYC, Intel Xeon).", "r²SCAN relaxation, 127 runs (164 atoms): 141 to 1,256 s each on 16 vCPUs (AMD EPYC, Intel Xeon).", "HSE06 single point, 4 runs (164 atoms): 614 to 1,033 s each on 16 vCPUs (Intel Xeon)."]}